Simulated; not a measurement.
{"material": "amorphous Ga₂Hf₂O₇ on Si₃Ge", "family": "amorphous insulators on silicon, germanium and other cubic channels", "design": {"channel": "Si3Ge", "host": "Hf", "guest": "Ga", "share": 0.5, "nitrogen": 0}, "what": "one periodic stack of amorphous Ga₂Hf₂O₇ and Si₃Ge(001), with two interfaces", "formula": "Ga22Hf22Ge24O93Si64", "method": "A stack is periodic, with two abrupt interfaces on Si₃Ge(001), and has no native oxide, interlayer, hydrogen or fixed charge. The insulator has just enough extra anions to take the electrons of the faces' cut bonds. The channel is an unstrained, ordered cell of eight atoms, and not a random alloy. The insulator was melted and quenched between the faces by the learned potential PET-MAD, with every mass set to 25 u, under restraints that keep the channel whole, its back bonds free of anions, the anions apart and the film unpolarised. Then r²SCAN relaxed it for up to about eight steps at one k-point, with the channel's inner planes held, and lined up the two sides by the potentials at their atoms. The insulator's edges are medians over 6 cells of the glass alone, which PET-MAD quenched and r²SCAN relaxed. They are from PBE0 with 1/ε∞ of exact exchange, in one snapshot of PET-MAD's zero-point and 300 K vibrations. The channel's edges are HSE06's at r²SCAN's lattice, with the valence edge raised as spin–orbit coupling raises r²SCAN's. The code is our DFT code, but for the channel's lattice and spin–orbit shift and the glass's ε∞, which are VASP's.", "check_against_measurements": {"summary": "This method failed its check, against internal photoemission from one group on 12 channels and photoemission from seven groups on silicon. Between channels, a change in the insulator's conduction edge over the channel's valence edge was 0.68 eV off (root mean square), where 0.5 was allowed and predicting no change gives 0.70. A change of insulator was 0.69 eV off for electrons, against 0.64, and 0.87 for holes, against 0.92. Without silica, both were about twice as far off as predicting no change. Against internal photoemission, the conduction edges of insulators other than silica lay 0.5 eV too low on silicon, on average, and 0.5 eV too high on germanium. Barriers for holes were 0.7 eV too high on average, and Al₂O₃'s and HfO₂'s on silicon 0.9 to 2.3 eV too high. Nine of the alloy channels weren't compared, SiGe among them. The channel's gap, which the barrier for electrons subtracts, is unchecked, as are the density, the permittivity and the bonds.", "properties": {}}, "caveats": ["The potential feels no long-range field, and it sets where the ions near the interface end up, and so the interface's dipole. Melting eight pairs again in r²SCAN moved their mean barriers by up to 0.7 eV, and the standard errors leave that out.", "A stack has a gap if r²SCAN gives it over 0.3 eV at its one k-point. The others are averaged in, and the mean is unsound if they are the majority.", "By our own rule, a cell is partly crystallised if its cations' strongest Bragg peak is over half a perfect crystal's. Glassy ones have 0.15 to 0.4 of it, and some lie between.", "The hybrid's gaps of these glasses can miss those of real films by about 2 eV either way. Silica's is 9.9 eV against a measured 8.9 (Afanas'ev and Stesmans, 2000)."], "against_photoemission": "This very pair wasn't compared. In the check's Al₂Hf₂O₇ on Si, the insulator's conduction edge over the channel's valence edge is 0.76 eV below one group's measured value, and the barrier for holes is 1.77 eV above one group's measured value. In the check's HfO₂ on Si, the insulator's conduction edge over the channel's valence edge is 0.65 eV below the median of 3 series of measurements (whose values span 0.1 eV), and the barrier for holes is 1.12 eV above the median of 6 series of measurements (whose values span 0.6 eV). In the check's Hf₀.₇Si₀.₃O₂ on Si, the insulator's conduction edge over the channel's valence edge is 0.37 eV below the median of 2 series of measurements (whose values span 0.5 eV), and the barrier for holes is 1.20 eV above the median of 2 series of measurements (whose values span 0.6 eV). In the check's Hf₀.₉Si₀.₁O₂ on Si, the insulator's conduction edge over the channel's valence edge is 0.25 eV below one group's measured value, and the barrier for holes is 0.63 eV above one group's measured value. This design may miss by another amount.", "this_stack": {"electron_barrier_ev": 0.283, "hole_barrier_ev": 4.398, "r2scan_gap_at_one_k_point_ev": 0.099}, "mean_of_all_stacks": {"electron_barrier_ev": 1.142, "hole_barrier_ev": 3.539, "percent_with_a_gap": 60.0}, "partly_crystallised": false, "strongest_bragg_peak_of_the_cations": 0.232, "mean_atom_of_the_channel_faces": {"bonds_to_insulator_anions": 2.125, "bonds_to_insulator_cations": 0.0, "bonds_along_the_face": 0.0, "share_with_under_four_bonds": 0.0}, "largest_force_left_ev_angstrom": 0.052, "quench_ps": 14.1, "structure_from_learned_potential": {"lattice_angstrom": [[10.99, 0.0, 0.0], [0.0, 10.99, 0.0], [0.0, 0.0, 30.9]], "sites_fractional": [["Si", 0.075, 0.9996, 0.4707], ["Si", 0.2364, 0.2343, 0.4472], ["Si", 0.0275, 0.5231, 0.4534], ["Si", 0.2416, 0.7195, 0.4491], ["Si", 0.5171, 0.0261, 0.4485], ["Si", 0.7256, 0.2264, 0.4442], ["Si", 0.5237, 0.5388, 0.447], ["Si", 0.7341, 0.7396, 0.4476], ["Ge", 0.1216, 0.3759, 0.4051], ["Si", 0.3777, 0.1297, 0.4025], ["Ge", 0.1263, 0.8749, 0.4083], ["Si", 0.3787, 0.6273, 0.4004], ["Ge", 0.6189, 0.3779, 0.4048], ["Si", 0.8663, 0.1331, 0.3974], ["Ge", 0.6207, 0.8782, 0.4037], ["Si", 0.8833, 0.6304, 0.4067], ["Si", 0.9997, 0.2524, 0.3569], ["Ge", 0.2515, 0.9992, 0.3584], ["Si", 0.0008, 0.7532, 0.359], ["Ge", 0.2507, 0.4978, 0.357], ["Si", 0.4988, 0.2524, 0.3568], ["Ge", 0.7497, 0.9978, 0.3558], ["Si", 0.4999, 0.7535, 0.3562], ["Ge", 0.7557, 0.5027, 0.3591], ["Si", 0.1236, 0.1264, 0.3112], ["Si", 0.3764, 0.3736, 0.3112], ["Si", 0.1236, 0.6264, 0.3112], ["Si", 0.3764, 0.8736, 0.3112], ["Si", 0.6236, 0.1264, 0.3112], ["Si", 0.8764, 0.3736, 0.3112], ["Si", 0.6236, 0.6264, 0.3112], ["Si", 0.8764, 0.8736, 0.3112], ["Si", 0.9986, 0.0014, 0.2677], ["Si", 0.2514, 0.2486, 0.2677], ["Si", 0.9986, 0.5014, 0.2677], ["Si", 0.2514, 0.7486, 0.2677], ["Si", 0.4986, 0.0014, 0.2677], ["Si", 0.7514, 0.2486, 0.2677], ["Si", 0.4986, 0.5014, 0.2677], ["Si", 0.7514, 0.7486, 0.2677], ["Ge", 0.1236, 0.3736, 0.2233], ["Si", 0.3764, 0.1264, 0.2233], ["Ge", 0.1236, 0.8736, 0.2233], ["Si", 0.3764, 0.6264, 0.2233], ["Ge", 0.6236, 0.3736, 0.2233], ["Si", 0.8764, 0.1264, 0.2233], ["Ge", 0.6236, 0.8736, 0.2233], ["Si", 0.8764, 0.6264, 0.2233], ["Si", 0.9986, 0.2486, 0.1778], ["Ge", 0.2514, 0.0014, 0.1778], ["Si", 0.9986, 0.7486, 0.1778], ["Ge", 0.2514, 0.5014, 0.1778], ["Si", 0.4986, 0.2486, 0.1778], ["Ge", 0.7514, 0.0014, 0.1778], ["Si", 0.4986, 0.7486, 0.1778], ["Ge", 0.7514, 0.5014, 0.1778], ["Si", 0.1236, 0.1264, 0.1334], ["Si", 0.3764, 0.3736, 0.1334], ["Si", 0.1236, 0.6264, 0.1334], ["Si", 0.3764, 0.8736, 0.1334], ["Si", 0.6236, 0.1264, 0.1334], ["Si", 0.8764, 0.3736, 0.1334], ["Si", 0.6236, 0.6264, 0.1334], ["Si", 0.8764, 0.8736, 0.1334], ["Si", 0.9988, 0.9992, 0.0881], ["Si", 0.2546, 0.245, 0.0921], ["Si", 0.9978, 0.4988, 0.09], ["Si", 0.2538, 0.7484, 0.0883], ["Si", 0.5054, 0.9944, 0.0882], ["Si", 0.7554, 0.245, 0.0872], ["Si", 0.4999, 0.5001, 0.089], ["Si", 0.7488, 0.7537, 0.0899], ["Ge", 0.117, 0.3579, 0.0499], ["Si", 0.3792, 0.125, 0.047], ["Ge", 0.1175, 0.8617, 0.0431], ["Si", 0.3835, 0.6299, 0.0434], ["Ge", 0.6188, 0.3648, 0.0438], ["Si", 0.8804, 0.1226, 0.0404], ["Ge", 0.6134, 0.8566, 0.0406], ["Si", 0.8774, 0.6304, 0.0473], ["Si", 0.0275, 0.229, 0.9969], ["Ge", 0.2327, 0.0156, 0.0043], ["Si", 0.9774, 0.7528, 0.9954], ["Ge", 0.2525, 0.4791, 0.0075], ["Si", 0.467, 0.2667, 0.9993], ["Ge", 0.7651, 0.9728, 0.9964], ["Si", 0.4986, 0.7068, 0.9812], ["Ge", 0.7314, 0.5216, 0.0047], ["O", 0.6449, 0.8588, 0.7038], ["Hf", 0.9426, 0.3319, 0.7682], ["O", 0.0705, 0.3504, 0.8773], ["O", 0.4566, 0.9758, 0.4929], ["O", 0.4323, 0.6371, 0.616], ["O", 0.0604, 0.2189, 0.8003], ["O", 0.7043, 0.7541, 0.7933], ["Ga", 0.6141, 0.7255, 0.7431], ["O", 0.7698, 0.7942, 0.4951], ["Ga", 0.8566, 0.5815, 0.7193], ["O", 0.9625, 0.138, 0.7363], ["O", 0.2619, 0.9778, 0.7883], ["O", 0.7677, 0.2789, 0.7958], ["O", 0.1543, 0.9375, 0.5092], ["O", 0.4982, 0.2177, 0.951], ["Hf", 0.3121, 0.5436, 0.9032], ["O", 0.8776, 0.8563, 0.987], ["O", 0.3159, 0.8338, 0.5726], ["O", 0.4978, 0.4733, 0.9112], ["O", 0.6114, 0.4102, 0.6323], ["Hf", 0.873, 0.0521, 0.6083], ["O", 0.7743, 0.1983, 0.6433], ["O", 0.8826, 0.7512, 0.716], ["Ga", 0.1775, 0.3258, 0.832], ["O", 0.1337, 0.1359, 0.4639], ["O", 0.7952, 0.2746, 0.4887], ["Hf", 0.2962, 0.8465, 0.7438], ["O", 0.6161, 0.6122, 0.9717], ["O", 0.4866, 0.8414, 0.7678], ["O", 0.0333, 0.9748, 0.5876], ["O", 0.8254, 0.373, 0.5866], ["O", 0.2265, 0.4959, 0.6584], ["O", 0.0324, 0.3591, 0.7077], ["O", 0.0176, 0.9583, 0.9057], ["O", 0.9808, 0.4727, 0.5001], ["Ga", 0.0513, 0.7744, 0.7036], ["O", 0.4457, 0.6083, 0.6969], ["Hf", 0.1662, 0.8529, 0.6118], ["Ga", 0.2164, 0.436, 0.6016], ["O", 0.2155, 0.0223, 0.6341], ["Ga", 0.4446, 0.5047, 0.7446], ["O", 0.1389, 0.6191, 0.4652], ["O", 0.6748, 0.1062, 0.728], ["O", 0.6848, 0.6054, 0.7071], ["Hf", 0.3938, 0.6691, 0.5487], ["Ga", 0.3969, 0.185, 0.5848], ["O", 0.8096, 0.3129, 0.7135], ["O", 0.5211, 0.6044, 0.7817], ["Hf", 0.6727, 0.2788, 0.5934], ["O", 0.5065, 0.2867, 0.5564], ["Hf", 0.4761, 0.297, 0.8943], ["O", 0.753, 0.0174, 0.9421], ["Ga", 0.846, 0.9722, 0.8957], ["O", 0.0044, 0.1912, 0.6291], ["Hf", 0.3829, 0.836, 0.9107], ["O", 0.7689, 0.1308, 0.562], ["Ga", 0.3399, 0.0773, 0.6682], ["O", 0.7808, 0.8931, 0.5988], ["O", 0.3687, 0.3734, 0.9909], ["O", 0.2605, 0.6958, 0.7751], ["Hf", 0.5289, 0.7372, 0.8279], ["O", 0.534, 0.1748, 0.8492], ["O", 0.8593, 0.9867, 0.6702], ["O", 0.9888, 0.3262, 0.9611], ["O", 0.1042, 0.4449, 0.7914], ["O", 0.2899, 0.1029, 0.8788], ["O", 0.9954, 0.7798, 0.6444], ["Ga", 0.1616, 0.4618, 0.7141], ["O", 0.26, 0.1649, 0.7145], ["Hf", 0.9125, 0.3367, 0.653], ["Ga", 0.3174, 0.9332, 0.5203], ["O", 0.1413, 0.5965, 0.8831], ["O", 0.3737, 0.6717, 0.9495], ["O", 0.4642, 0.1454, 0.6362], ["Hf", 0.6856, 0.5088, 0.9061], ["O", 0.2104, 0.8491, 0.8847], ["O", 0.4645, 0.5196, 0.4965], ["Ga", 0.8257, 0.1196, 0.7039], ["O", 0.3199, 0.7526, 0.4941], ["O", 0.3954, 0.6818, 0.8678], ["Hf", 0.1341, 0.0959, 0.7576], ["O", 0.128, 0.1269, 0.9786], ["Ga", 0.3999, 0.3836, 0.5211], ["O", 0.8048, 0.4843, 0.9548], ["Ga", 0.9536, 0.38, 0.5456], ["O", 0.3182, 0.4912, 0.5592], ["Hf", 0.8298, 0.6654, 0.8303], ["O", 0.191, 0.4928, 0.9532], ["O", 0.9009, 0.5265, 0.6626], ["O", 0.159, 0.6669, 0.5983], ["Hf", 0.1352, 0.1346, 0.5821], ["O", 0.0174, 0.6943, 0.9487], ["O", 0.0776, 0.6124, 0.7262], ["Ga", 0.8716, 0.1443, 0.5122], ["O", 0.0066, 0.219, 0.5422], ["Ga", 0.1174, 0.6141, 0.7882], ["O", 0.3043, 0.4158, 0.7417], ["O", 0.4045, 0.9521, 0.7002], ["O", 0.2883, 0.2183, 0.8011], ["Ga", 0.667, 0.2684, 0.7476], ["O", 0.6668, 0.3365, 0.8834], ["O", 0.626, 0.1242, 0.4622], ["O", 0.5646, 0.7104, 0.5489], ["Ga", 0.1737, 0.0153, 0.9077], ["O", 0.9369, 0.0107, 0.4898], ["O", 0.2313, 0.7781, 0.6756], ["Hf", 0.7364, 0.7572, 0.556], ["O", 0.0452, 0.4355, 0.5969], ["O", 0.5201, 0.8333, 0.9538], ["O", 0.8002, 0.0725, 0.8529], ["Ga", 0.7101, 0.2037, 0.8472], ["Ga", 0.3134, 0.6402, 0.6576], ["O", 0.2827, 0.9582, 0.9524], ["O", 0.2989, 0.2922, 0.4905], ["O", 0.5222, 0.348, 0.7429], ["Ga", 0.3768, 0.2497, 0.7506], ["Hf", 0.9875, 0.6151, 0.6108], ["O", 0.0128, 0.7059, 0.8212], ["O", 0.8678, 0.5191, 0.7743], ["O", 0.3184, 0.3801, 0.8697], ["O", 0.8784, 0.6475, 0.5644], ["O", 0.636, 0.6298, 0.4581], ["Hf", 0.0156, 0.4648, 0.9181], ["O", 0.2508, 0.2723, 0.6015], ["O", 0.2979, 0.0841, 0.554], ["O", 0.7062, 0.6907, 0.6253], ["O", 0.4735, 0.1082, 0.7671], ["Hf", 0.5845, 0.5775, 0.6492], ["Hf", 0.0496, 0.764, 0.8867], ["O", 0.1157, 0.9111, 0.7317], ["O", 0.4701, 0.9044, 0.8564], ["O", 0.8658, 0.5352, 0.877], ["Hf", 0.7845, 0.8192, 0.6647], ["Ga", 0.5471, 0.9866, 0.7317], ["O", 0.6567, 0.6498, 0.8652], ["Hf", 0.3941, 0.0631, 0.8272], ["O", 0.8651, 0.804, 0.874]]}, "structure_after_r2scan": {"lattice_angstrom": [[10.99, 0.0, 0.0], [0.0, 10.99, 0.0], [0.0, 0.0, 30.9]], "sites_fractional": [["Si", 0.0769, 0.0043, 0.4693], ["Si", 0.2352, 0.2361, 0.4439], ["Si", 0.0284, 0.5226, 0.4496], ["Si", 0.2442, 0.7174, 0.447], ["Si", 0.5174, 0.0241, 0.4456], ["Si", 0.7289, 0.2217, 0.4398], ["Si", 0.5207, 0.5349, 0.4451], ["Si", 0.7297, 0.7373, 0.4463], ["Ge", 0.1196, 0.3756, 0.4022], ["Si", 0.3783, 0.1303, 0.4013], ["Ge", 0.1312, 0.8734, 0.4094], ["Si", 0.3798, 0.6269, 0.3987], ["Ge", 0.6188, 0.3763, 0.4043], ["Si", 0.8777, 0.1205, 0.3994], ["Ge", 0.6219, 0.8775, 0.4019], ["Si", 0.8822, 0.6315, 0.4064], ["Si", 0.9949, 0.249, 0.3559], ["Ge", 0.2517, 0.9994, 0.358], ["Si", 0.0011, 0.7539, 0.3592], ["Ge", 0.2506, 0.4985, 0.3557], ["Si", 0.4993, 0.2527, 0.3558], ["Ge", 0.7509, 0.0011, 0.3549], ["Si", 0.5006, 0.7532, 0.3551], ["Ge", 0.755, 0.5033, 0.3586], ["Si", 0.1236, 0.1264, 0.3112], ["Si", 0.3764, 0.3736, 0.3112], ["Si", 0.1236, 0.6264, 0.3112], ["Si", 0.3764, 0.8736, 0.3112], ["Si", 0.6236, 0.1264, 0.3112], ["Si", 0.8764, 0.3736, 0.3112], ["Si", 0.6236, 0.6264, 0.3112], ["Si", 0.8764, 0.8736, 0.3112], ["Si", 0.9986, 0.0014, 0.2677], ["Si", 0.2514, 0.2486, 0.2677], ["Si", 0.9986, 0.5014, 0.2677], ["Si", 0.2514, 0.7486, 0.2677], ["Si", 0.4986, 0.0014, 0.2677], ["Si", 0.7514, 0.2486, 0.2677], ["Si", 0.4986, 0.5014, 0.2677], ["Si", 0.7514, 0.7486, 0.2677], ["Ge", 0.1236, 0.3736, 0.2233], ["Si", 0.3764, 0.1264, 0.2233], ["Ge", 0.1236, 0.8736, 0.2233], ["Si", 0.3764, 0.6264, 0.2233], ["Ge", 0.6236, 0.3736, 0.2233], ["Si", 0.8764, 0.1264, 0.2233], ["Ge", 0.6236, 0.8736, 0.2233], ["Si", 0.8764, 0.6264, 0.2233], ["Si", 0.9986, 0.2486, 0.1778], ["Ge", 0.2514, 0.0014, 0.1778], ["Si", 0.9986, 0.7486, 0.1778], ["Ge", 0.2514, 0.5014, 0.1778], ["Si", 0.4986, 0.2486, 0.1778], ["Ge", 0.7514, 0.0014, 0.1778], ["Si", 0.4986, 0.7486, 0.1778], ["Ge", 0.7514, 0.5014, 0.1778], ["Si", 0.1236, 0.1264, 0.1334], ["Si", 0.3764, 0.3736, 0.1334], ["Si", 0.1236, 0.6264, 0.1334], ["Si", 0.3764, 0.8736, 0.1334], ["Si", 0.6236, 0.1264, 0.1334], ["Si", 0.8764, 0.3736, 0.1334], ["Si", 0.6236, 0.6264, 0.1334], ["Si", 0.8764, 0.8736, 0.1334], ["Si", 0.9988, 0.999, 0.088], ["Si", 0.2542, 0.2457, 0.092], ["Si", 0.9985, 0.4974, 0.0897], ["Si", 0.2542, 0.747, 0.0876], ["Si", 0.5058, 0.9932, 0.0877], ["Si", 0.7549, 0.2454, 0.0869], ["Si", 0.4994, 0.4994, 0.0886], ["Si", 0.7483, 0.7543, 0.0896], ["Ge", 0.1164, 0.3556, 0.0485], ["Si", 0.3801, 0.1264, 0.0466], ["Ge", 0.1166, 0.8612, 0.042], ["Si", 0.3811, 0.6256, 0.0417], ["Ge", 0.6177, 0.3647, 0.0421], ["Si", 0.8804, 0.1215, 0.04], ["Ge", 0.6125, 0.8542, 0.0386], ["Si", 0.8776, 0.6302, 0.0468], ["Si", 0.027, 0.2254, 0.9959], ["Ge", 0.2337, 0.0162, 0.005], ["Si", 0.9723, 0.7555, 0.9948], ["Ge", 0.2514, 0.4755, 0.0065], ["Si", 0.4638, 0.2677, 0.9979], ["Ge", 0.7649, 0.9743, 0.9973], ["Si", 0.5014, 0.708, 0.9824], ["Ge", 0.7336, 0.5204, 0.0043], ["O", 0.636, 0.8492, 0.7031], ["Hf", 0.9334, 0.3231, 0.7671], ["O", 0.0592, 0.3612, 0.8761], ["O", 0.4584, 0.9691, 0.4896], ["O", 0.4232, 0.6325, 0.6157], ["O", 0.0532, 0.2184, 0.8022], ["O", 0.6976, 0.7488, 0.7923], ["Ga", 0.608, 0.7148, 0.7426], ["O", 0.7606, 0.7931, 0.4943], ["Ga", 0.8494, 0.5735, 0.7165], ["O", 0.9601, 0.1219, 0.7402], ["O", 0.2549, 0.9693, 0.7902], ["O", 0.7595, 0.2696, 0.7946], ["O", 0.1609, 0.9762, 0.5135], ["O", 0.4993, 0.2169, 0.9498], ["Hf", 0.3045, 0.5443, 0.9033], ["O", 0.875, 0.8581, 0.982], ["O", 0.3079, 0.8293, 0.5717], ["O", 0.4909, 0.4746, 0.9097], ["O", 0.616, 0.4146, 0.6256], ["Hf", 0.8688, 0.0532, 0.606], ["O", 0.7665, 0.2041, 0.6356], ["O", 0.8722, 0.7439, 0.7139], ["Ga", 0.1691, 0.3257, 0.8329], ["O", 0.1258, 0.1403, 0.4565], ["O", 0.7945, 0.271, 0.4854], ["Hf", 0.2867, 0.8406, 0.7445], ["O", 0.6165, 0.6088, 0.9699], ["O", 0.4782, 0.8335, 0.7671], ["O", 0.0266, 0.9664, 0.5865], ["O", 0.828, 0.3778, 0.5789], ["O", 0.2138, 0.4925, 0.6575], ["O", 0.0255, 0.3476, 0.7063], ["O", 0.0156, 0.9632, 0.904], ["O", 0.9823, 0.4717, 0.4963], ["Ga", 0.0426, 0.7671, 0.7035], ["O", 0.4402, 0.5988, 0.6966], ["Hf", 0.1571, 0.8439, 0.6117], ["Ga", 0.2105, 0.4292, 0.6008], ["O", 0.2096, 0.0152, 0.6312], ["Ga", 0.4389, 0.4956, 0.7446], ["O", 0.1421, 0.6153, 0.4614], ["O", 0.6667, 0.0924, 0.7291], ["O", 0.6761, 0.5936, 0.7063], ["Hf", 0.3852, 0.6647, 0.5484], ["Ga", 0.3977, 0.1917, 0.5894], ["O", 0.8062, 0.2853, 0.7115], ["O", 0.5134, 0.5984, 0.7814], ["Hf", 0.6796, 0.2837, 0.5852], ["O", 0.5028, 0.2862, 0.5557], ["Hf", 0.4701, 0.2991, 0.8943], ["O", 0.7478, 0.0258, 0.9434], ["Ga", 0.8443, 0.9806, 0.8988], ["O", 0.0011, 0.1866, 0.624], ["Hf", 0.3803, 0.8336, 0.9118], ["O", 0.7709, 0.1272, 0.5573], ["Ga", 0.325, 0.0695, 0.669], ["O", 0.7726, 0.8937, 0.5978], ["O", 0.3636, 0.3709, 0.9848], ["O", 0.2522, 0.6879, 0.7745], ["Hf", 0.518, 0.7348, 0.8276], ["O", 0.5265, 0.1765, 0.8483], ["O", 0.8476, 0.9891, 0.6685], ["O", 0.9864, 0.3201, 0.9591], ["O", 0.1033, 0.4415, 0.7888], ["O", 0.2818, 0.1056, 0.8787], ["O", 0.9856, 0.7722, 0.6439], ["Ga", 0.1511, 0.4552, 0.7152], ["O", 0.247, 0.1539, 0.7157], ["Hf", 0.9094, 0.3254, 0.6504], ["Ga", 0.3245, 0.9343, 0.5212], ["O", 0.1369, 0.601, 0.8818], ["O", 0.3709, 0.6719, 0.9488], ["O", 0.4478, 0.1539, 0.643], ["Hf", 0.6784, 0.5129, 0.9073], ["O", 0.2066, 0.8525, 0.8859], ["O", 0.4587, 0.5143, 0.4943], ["Ga", 0.8231, 0.1029, 0.7099], ["O", 0.3132, 0.7548, 0.4936], ["O", 0.3855, 0.6802, 0.8663], ["Hf", 0.1304, 0.0905, 0.7621], ["O", 0.1274, 0.1228, 0.9751], ["Ga", 0.3939, 0.3792, 0.52], ["O", 0.8064, 0.4831, 0.9534], ["Ga", 0.9611, 0.3744, 0.5411], ["O", 0.3121, 0.487, 0.5582], ["Hf", 0.8197, 0.6796, 0.8349], ["O", 0.1826, 0.4945, 0.9526], ["O", 0.8932, 0.5156, 0.6602], ["O", 0.1456, 0.6643, 0.5939], ["Hf", 0.1408, 0.1158, 0.5736], ["O", 0.0136, 0.6943, 0.9479], ["O", 0.0688, 0.6075, 0.7261], ["Ga", 0.873, 0.1402, 0.5078], ["O", 0.0121, 0.2134, 0.5373], ["Ga", 0.1079, 0.6106, 0.7894], ["O", 0.2996, 0.4058, 0.7379], ["O", 0.3931, 0.9433, 0.6999], ["O", 0.2775, 0.2123, 0.8002], ["Ga", 0.6582, 0.2565, 0.7469], ["O", 0.6591, 0.341, 0.882], ["O", 0.6273, 0.1211, 0.4582], ["O", 0.5558, 0.7061, 0.5484], ["Ga", 0.1704, 0.0209, 0.9117], ["O", 0.9405, 0.002, 0.4899], ["O", 0.2226, 0.7702, 0.6742], ["Hf", 0.7274, 0.7582, 0.5552], ["O", 0.0423, 0.4324, 0.5937], ["O", 0.5231, 0.8284, 0.9509], ["O", 0.7962, 0.0754, 0.8543], ["Ga", 0.7033, 0.2048, 0.8483], ["Ga", 0.3083, 0.6319, 0.6589], ["O", 0.2862, 0.959, 0.9529], ["O", 0.2914, 0.2883, 0.4894], ["O", 0.5154, 0.3387, 0.7427], ["Ga", 0.3673, 0.242, 0.7495], ["Hf", 0.9777, 0.6078, 0.6084], ["O", 0.0031, 0.7068, 0.8208], ["O", 0.8638, 0.4981, 0.7681], ["O", 0.311, 0.3808, 0.8681], ["O", 0.8686, 0.6495, 0.5632], ["O", 0.6322, 0.6269, 0.4563], ["Hf", 0.0061, 0.4674, 0.9202], ["O", 0.2417, 0.2662, 0.5963], ["O", 0.3186, 0.0803, 0.5562], ["O", 0.6964, 0.6911, 0.6249], ["O", 0.4623, 0.1, 0.7666], ["Hf", 0.5788, 0.5727, 0.6479], ["Hf", 0.0483, 0.7677, 0.8871], ["O", 0.1093, 0.9023, 0.7319], ["O", 0.4628, 0.9029, 0.8554], ["O", 0.8551, 0.5411, 0.8765], ["Hf", 0.7769, 0.8188, 0.663], ["Ga", 0.5362, 0.9763, 0.7318], ["O", 0.6463, 0.6553, 0.8665], ["Hf", 0.3871, 0.0617, 0.8285], ["O", 0.8603, 0.8125, 0.8756]]}, "definitions": "The barrier for holes is the channel's valence edge less the insulator's, and that for electrons is the insulator's conduction edge less the channel's. By our own rule, the glass's valence edge passes over one filled level for every 20 anions, which in oxides usually puts it 0.2 to 0.7 eV under the highest, and with nitrogen can put it further. Its conduction edge passes over up to as many empty levels that are spread over fewer than ten atoms.", "run_times": ["r²SCAN and HSE06 on the channel's crystal in our DFT code (8 atoms): 120 s on 16 vCPUs (Intel Xeon).", "melt, quench and vibrations of the glass with PET-MAD, 6 runs (110 atoms): 1,076 to 1,685 s each on 4 vCPUs (Intel Xeon).", "r²SCAN relaxation of the glass in our DFT code, 6 runs (110 atoms): 216 to 539 s each on 16 vCPUs (AMD EPYC).", "levels of the glass in our DFT code, once with HSE06 and twice with dielectric-dependent PBE0, 6 runs (110 atoms): 463 to 854 s each on 16 vCPUs (AMD EPYC, Intel Xeon).", "melt and quench of the insulator on the channel with PET-MAD, 10 runs (225 atoms): 905 to 1,624 s each on 16 vCPUs (AMD EPYC, Intel Xeon).", "r²SCAN relaxation of the stack in our DFT code, 10 runs (225 atoms): 192 to 429 s each on 16 vCPUs (AMD EPYC, Intel Xeon)."]}